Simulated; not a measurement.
{"film": "amorphous In–Ga–Zn oxide (In:Ga:Zn = 3:1:2)", "defect": "one added H", "method": "Plane-wave PAW DFT in VASP 6.6.1, with the potentials In_d, Ga_d_GW, Zn, O and H, at 450 eV, in a periodic amorphous cell of about 72 metal atoms, made self-consistent at the one k-point (¼, ¼, ¼). Each run begins with a rough one in PBEsol, which in a charged cell gives a BRMIX warning, as it starts from neutral atoms. Every run is a single point at a structure that r²SCAN relaxed in our DFT code, in a cell that a learned potential had quenched. A defect's structure is a minimum from a search about one site. It needn't be the lowest there, nor its charge the stable one. The cell has one defect for about 100 O, and a uniform background cancels any charge. Its O are matched to the perfect film's by the least movement, which also names any vacant site, and a distance from the defect is from the nearest of that site and its H. r²SCAN and LAK are meta-GGAs, and HSE06 is a screened hybrid. A quadrupole coupling, as NMR sees it, is C_Q = eQV_zz/h, where V_zz is the largest principal value in size of the electric field gradient at the nucleus, with the atoms at rest and no spin. η is that tensor's asymmetry, from 0 to 1, and near 1 the sign of C_Q means little. Q is 2.85783 for ²H, −25.58 for ¹⁷O, 772 for ¹¹⁵In, 107 for ⁷¹Ga and 122 for ⁶⁷Zn, in mb (Pyykkö, Mol. Phys. 116, 1328, 2018), the last good to 8%. The cores are frozen, so their polarisation is left out. The atoms described are any H, any hydroxyl's O, the nearest metal to any H on metal and, where electrons are trapped, the nearby metal or pair of metals whose spheres gain most s electrons in r²SCAN. Beside an H, those must also match the metals that hold the electrons in our DFT code. If that leaves no O or no metal, the most changed one is added, which is that within 4 Å whose 1s level the defect moves most, up or down. In, Ga and Zn count as bonded to O within 2.65, 2.35 and 2.5 Å, and to H within 2.45, 2.2 and 2.25, and H to O within 1.3.", "film's_making": "The film is modelled by 7 cubic, periodic and stoichiometric cells of 168 atoms, with no surface and no hydrogen of their own. A learned potential cooled each from a melt, at 10 K/ps from 1,900 to 700 K, at no pressure. 1 more of this film's cells was dropped for beginning to crystallise. r²SCAN relaxed the cells to zero pressure, though a cube keeps a shear stress of about 1 GPa, and aged them: it put a vacancy (neutral, and +2) or a proton at each O, or a hydride beside each metal atom, relaxed, undid that and relaxed again, and kept any form that was over 0.04 eV lower with no O–O or metal–metal bond. A wider search can still find lower ones. A sputtered or ALD film isn't made so, and its structure may differ.", "known_errors": "Against PySCF's r²SCAN with all electrons in 11 small molecules, the gradients at In, Ga and Zn were on average 10 to 12% too small with the usual potentials, and 2 to 4% with semicore ones, which free the next s and p shells. With either they were about 4% too small at O, and 3% too large at H. In four cells of amorphous InGaZnO₄, semicore potentials raised In's by 10%, Ga's by 9% and Zn's by 4%. No value here is corrected for that. In five defects' cells with the usual potentials, a cutoff of 600 eV or four k-points moved an element's in r²SCAN by under 1% on average. No larger cell was tried, and no second code has repeated a film.", "lab_check": "Against seven measured couplings of Zn, Ga and O in crystalline oxides and hydroxides, r²SCAN's median miss was 20%, which misses our bar of 15%, LAK's 20% and HSE06's 18%. r²SCAN's were 20 to 26% too small at three Ga, 43% at the one Zn, and up to 17% too large at three O. With semicore potentials, which we tried afterwards, its median miss was 18%. We found none at In or H, or in a film.", "series": "Quadrupole couplings: added H atoms in amorphous In–Ga–Zn oxide (In:Ga:Zn = 3:1:2)", "cell": {"name": "cell 7, site 76", "atoms_with_no_defect": "In36 Ga12 Zn24 O96", "side_Å": 12.89, "film's_density_g/cm³": 6.19}, "charge": "−1", "hydrogen_is": "a hydroxyl", "atoms_within_4_Å_of_the_defect_or_described_below,_by_their_numbers_in_this_cell,_xyz_in_Å": "H 168: 0.00 0.00 0.00; O 139: -0.24 0.84 -0.42; O 129: -0.88 -1.59 1.41; Zn 64: -1.87 1.42 0.35; Zn 68: 1.22 1.64 -1.46; O 144: 1.70 -1.94 0.08; Ga 45: -0.08 -2.87 0.29; O 152: 1.25 0.04 -2.73; O 76: -3.13 -0.15 0.23; O 122: 2.73 0.66 1.42; O 92: -0.35 -2.69 -1.60; Ga 46: 2.51 -1.18 1.53; In 11: -0.61 -1.12 -3.00; O 117: 0.15 1.04 3.09; Ga 36: -2.69 -1.30 1.58; In 31: -0.44 -0.96 3.46; O 83: -1.36 3.03 1.55; O 156: 1.42 3.44 -0.68; O 102: 1.51 -1.68 3.04; Zn 65: 1.92 1.71 2.81; Zn 67: 0.21 3.91 0.78; In 1: -3.48 -0.62 -2.22", "about_this_form": ["In r²SCAN this form's highest filled level lies over the conduction edge or within 0.3 eV of it, so in a larger cell the band may take its electrons.", "Its H is bonded as at charge +1, and metals nearby trap the two further electrons. Except in Ga-rich films with no In, such forms nearly always lie over their site's form at +1 in HSE06, even with the Fermi level at the conduction edge.", "The film doesn't go back once this defect is undone, so its changes include a lasting rearrangement."], "nuclei": [{"nucleus": "²H of atom 168", "is": "a hydroxyl's H", "neighbours_(and_how_many_O_each_metal_has)": "nearest O at 0.968 and 2.30 Å; its O has Zn at 1.89 Å (4 O), Zn at 1.97 Å (5 O)", "C_Q_MHz": {"r²SCAN": 0.293, "LAK": 0.294, "HSE06": 0.295}, "η": {"r²SCAN": 0.06, "LAK": 0.06, "HSE06": 0.06}}, {"nucleus": "¹⁷O of atom 139", "is": "a hydroxyl's O", "neighbours_(and_how_many_O_each_metal_has)": "Zn at 1.89 Å (4 O), Zn at 1.97 Å (5 O); H at 0.968 Å", "from_the_defect_Å": 0.97, "in_the_perfect_film": "Zn at 1.89 Å (4 O), Zn at 1.97 Å (4 O), In at 2.35 Å (6 O), In at 2.40 Å (6 O)", "moved_from_there_Å": 1.33, "in_the_perfect_film_in_r²SCAN": {"C_Q_MHz": -2.36, "η": 0.08}, "C_Q_MHz": {"r²SCAN": 6.83, "LAK": -6.87, "HSE06": 6.98}, "η": {"r²SCAN": 0.95, "LAK": 0.94, "HSE06": 0.93}}, {"nucleus": "¹¹⁵In of atom 1", "is": "a metal with a share of the trapped electrons", "neighbours": "O at 2.12, 2.23, 2.33, 2.47 and 2.53 Å; nearest metal In at 3.02 Å", "from_the_defect_Å": 4.18, "in_the_perfect_film": "O at 2.06, 2.07, 2.17, 2.21, 2.50 and 2.57 Å; nearest metal Zn at 3.20 Å", "moved_from_there_Å": 0.34, "s_electrons_gained_in_r²SCAN": 0.13, "in_the_perfect_film_in_r²SCAN": {"C_Q_MHz": -346, "η": 0.39}, "C_Q_MHz": {"r²SCAN": -354, "LAK": -370, "HSE06": -381}, "η": {"r²SCAN": 0.48, "LAK": 0.46, "HSE06": 0.48}}, {"nucleus": "¹¹⁵In of atom 11", "is": "a metal with a share of the trapped electrons", "neighbours": "O at 2.11, 2.20, 2.21 and 2.27 Å; nearest metal In at 3.02 Å", "from_the_defect_Å": 3.26, "in_the_perfect_film": "O at 2.13, 2.17, 2.18, 2.20, 2.31 and 2.40 Å; nearest metal Zn at 3.16 Å", "moved_from_there_Å": 0.26, "s_electrons_gained_in_r²SCAN": 0.11, "in_the_perfect_film_in_r²SCAN": {"C_Q_MHz": 209, "η": 0.75}, "C_Q_MHz": {"r²SCAN": 293, "LAK": 298, "HSE06": 311}, "η": {"r²SCAN": 0.39, "LAK": 0.29, "HSE06": 0.36}}], "other_atoms_within_4_Å": {"columns": "the atom (and its neighbours), its distance from the defect in Å, C_Q in MHz in the perfect film in r²SCAN, the same here in r²SCAN, LAK and HSE06, and η here in r²SCAN", "rows": ["O 129 (InGa2) 2.30 4.95 4.48 4.15 4.69 0.66", "Zn 64 (4 O) 2.37 -24.8 37.3 37.9 37.5 0.56", "Zn 68 (5 O, was 4 O) 2.51 -29.1 25.2 25.8 25.4 0.64", "O 144 (InGa2) 2.58 5.41 5.54 5.20 5.75 0.48", "Ga 45 (5 O, was 4 O) 2.88 11.4 5.2 5.1 5.3 0.12", "O 152 (In3Zn) 3.00 -2.30 -2.61 -2.45 -2.77 0.48", "O 76 (In2GaZn) 3.14 -3.08 -2.43 -2.28 -2.60 0.72", "O 122 (InGaZn) 3.15 5.05 5.26 4.87 5.48 0.08", "O 92 (InGaZn2, was In2GaZn) 3.15 4.28 -3.30 -3.08 -3.48 0.45", "Ga 46 (4 O) 3.17 18.8 20.1 20.1 20.8 0.69", "O 117 (InGaZn) 3.26 5.03 4.95 4.55 5.20 0.35", "Ga 36 (4 O) 3.38 -12.6 14.3 14.3 14.8 0.28", "In 31 (6 O) 3.62 -66 54 54 58 0.98", "O 83 (InGaZn2) 3.67 2.67 3.21 3.08 3.26 0.93", "O 156 (In2Zn2) 3.78 1.42 -1.68 -1.63 -1.74 0.78", "O 102 (In2Ga) 3.79 3.31 3.43 3.10 3.69 0.38", "Zn 65 (4 O) 3.81 14.6 13.7 13.8 14.1 0.68", "Zn 67 (4 O) 3.99 -14.4 -18.4 -18.7 -19.2 0.92"]}, "run_times": ["r²SCAN ground state, with core levels and field gradients, in VASP, 2 runs (168 to 169 atoms): 721 to 795 s each on 16 vCPUs (AMD EPYC).", "LAK ground state, with core levels and field gradients, in VASP (169 atoms): 1,123 s on 16 vCPUs (Intel Xeon).", "HSE06 ground state, with core levels and field gradients, in VASP (169 atoms): 2,277 s on 16 vCPUs (AMD EPYC)."]}